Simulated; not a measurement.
{"formula": "C15H14O5", "space_group": "P-1", "property": "Bader charges", "method": {"name": "r²SCAN+rVV10, with Bader's analysis of the density", "program": "our DFT code", "known_error": "In our tests on over 100 crystals, our DFT code's and VASP's mean charges of an element differed by 0.01 e in the median, and by about 0.3 e at most, in perchlorates, where our DFT code's match a calculation with all the electrons."}, "notes": ["Sites are numbered by element in the order of the structure's list, and are given only where an element's atoms differ by 0.05 e or more.", "A Bader charge is not an oxidation state: in a salt it's usually smaller, and in an alloy it also counts how the atoms share the space.", "Our own script averages the atoms' charges, and gives any maximum of the density on a bond between two like atoms of a non-metal or metalloid to those atoms.", "The remaining notes are on the crystal's structure and ground state.", "In a crystal of molecules, the gap in r²SCAN+rVV10 was typically 35 to 45% narrower than by G₀W₀ in our tests."], "values": {"mean_charges_e": {"C": 0.3, "H": 0.1, "O": -1.19}, "charges_of_unlike_sites_e": {"C1": -0.04, "C2": -0.01, "C3": 0.51, "C4": 0.0, "C5": -0.02, "C6": -0.04, "C7": 0.45, "C8": 0.01, "C9": -0.01, "C10": -0.01, "C11": 0.56, "C12": 0.47, "C13": 0.46, "C14": 0.55, "C15": 1.63, "H1": 0.08, "H2": 0.11, "H3": 0.03, "H4": 0.03, "H5": 0.07, "H6": 0.06, "H7": 0.06, "H8": 0.07, "H9": 0.04, "H10": 0.08, "H11": 0.08, "H12": 0.05, "H13": 0.04, "H14": 0.66, "O1": -1.15, "O2": -1.15, "O3": -1.18, "O4": -1.24, "O5": -1.24}, "mean_basin_volumes_Å3": {"C": 9.6, "H": 6.1, "O": 15.2}}, "structure": {"cell": {"a": 7.677, "b": 8.379, "c": 10.94, "alpha": 76.87, "beta": 81.42, "gamma": 64.16}, "sites": [["C", "2i", 0.0761, 0.1691, 0.091], ["C", "2i", 0.0815, 0.843, 0.2225], ["C", "2i", 0.0943, 0.0177, 0.8172], ["C", "2i", 0.0984, 0.8517, 0.8859], ["C", "2i", 0.2504, 0.0312, 0.1308], ["C", "2i", 0.2512, 0.8676, 0.1965], ["C", "2i", 0.2563, 0.1984, 0.716], ["C", "2i", 0.2515, 0.3318, 0.7719], ["C", "2i", 0.2604, 0.2179, 0.5857], ["C", "2i", 0.2522, 0.4899, 0.6958], ["C", "2i", 0.2584, 0.376, 0.5101], ["C", "2i", 0.2488, 0.8045, 0.5367], ["C", "2i", 0.2572, 0.2788, 0.323], ["C", "2i", 0.2556, 0.5133, 0.5662], ["C", "2i", 0.2765, 0.7007, 0.935], ["H", "2i", 0.0699, 0.2984, 0.0408], ["H", "2i", 0.0865, 0.7153, 0.275], ["H", "2i", 0.113, 0.8624, 0.5928], ["H", "2i", 0.1322, 0.2483, 0.3585], ["H", "2i", 0.2498, 0.3135, 0.8731], ["H", "2i", 0.2491, 0.595, 0.739], ["H", "2i", 0.2627, 0.1106, 0.5455], ["H", "2i", 0.2443, 0.3383, 0.2239], ["H", "2i", 0.2572, 0.9052, 0.456], ["H", "2i", 0.3834, 0.0506, 0.1117], ["H", "2i", 0.385, 0.7569, 0.2295], ["H", "2i", 0.371, 0.7601, 0.5954], ["H", "2i", 0.3915, 0.1554, 0.3352], ["H", "2i", 0.3803, 0.4572, 0.0268], ["O", "2i", 0.2604, 0.4113, 0.3832], ["O", "2i", 0.2561, 0.6614, 0.4847], ["O", "2i", 0.2636, 0.0372, 0.7904], ["O", "2i", 0.2514, 0.5561, 0.9959], ["O", "2i", 0.4369, 0.7055, 0.9206]], "relaxed_in": "r²SCAN+rVV10", "starting_structure": "a measured one from the Crystallography Open Database"}, "ground_state": {"method": "r²SCAN+rVV10", "program": "our DFT code", "energy_above_hull_meV_per_atom": 236, "magnetic_order": "none"}, "notes_on_the_results": {"notes": ["The remaining notes are on the crystal's structure and ground state.", "Its volume ends 8% smaller than in the measured structure from which it began. The calculation leaves out thermal and zero-point expansion."]}, "run_times": {"this_property": ["Our DFT code, r²SCAN+rVV10 single point with Bader charges (68 atoms, 75 k-points): 99 s on 16 vCPUs (Intel Xeon)."]}}